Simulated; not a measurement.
{"film": "amorphous In–Ga oxide (In:Ga = 3:1)", "defect": "one added F", "series": "Added F atoms in amorphous In–Ga oxide (In:Ga = 3:1), from site to site", "method": "Plane-wave PAW DFT in our DFT code, at the one k-point (¼, ¼, ¼) and at the film's own fixed lattice. r²SCAN found the structures, with the middle of a smooth cutoff at 330 eV in the searches and then at 540 eV. HSE06, DD-PBE0 and HISS are single points at those structures, at 510 eV. DD-PBE0 has 1/ε∞ = 0.255 of exact exchange, by the film's calculated ε∞, and HISS is a double range-separated hybrid. An even number of electrons was relaxed without spin, and then tested for a lower magnetic state in r²SCAN, but not in the hybrids. \"HSE06, relaxed\" is no single point, but has each structure converged again in HSE06. At each charge DFT relaxed starting structures about the site. Where a first round of those gave a form of the wanted sort, with an even number of electrons, a learned potential proposed more. The lowest form of that sort was taken, which needn't be the lowest in the cell. Where hops were searched, it then settled, step by step, into any lower minimum that it reaches with its charge kept, either over less than 0.2 eV or, if that minimum is no hop away, by a way no higher than its lowest hop. The film wasn't annealed about it. Only the ion F⁻ was searched, between the film's atoms or in the place of an O that it pushes out. The first starts lay within about 3.5 Å of the chosen O, and were followed wherever they relaxed to. A formation energy has the Fermi level at the same method's conduction edge, counts F from ½F₂ at rest, and has Kumagai and Oba's correction for a charge's images. The edges are from a 2×2×2 mesh through Γ. Electrons that spread over more than a quarter of the atoms are the band's, and give no value. Atoms' charges and spins, lengths and harmonic wavenumbers are r²SCAN's, the last with all but the defect's own atoms held. A free energy adds the ideal gases, those atoms' modes and an O₂'s spin states, less the chosen O's three modes for each O of the film that those atoms include or replace, and no other change in the film's vibrations or edges. To see whether the glass itself had relaxed, each of r²SCAN's forms was undone and relaxed, which can miss a gain. A form one hop away wasn't, and may include one. It's the end of a hop that was recorded, and others may end lower. In, Ga and Zn count as bonded to O, F or N within 2.65, 2.35 and 2.5 Å, and to Cl within 0.35 more. Two anions are bonded within 2.1 Å, or 2.3 with Cl. A metal's count of O leaves out an added O₂. Its bond to O is broken or made if it passes that length by 0.15 Å on both sides. Coordinates are in Å from the middle of the defect's anions, or from the O that has most of a lone hole, as are a form's distances to the chosen site and to other forms. The film's change leaves out any atom that is added or taken out, with its bonds.", "film's_making": "The film is modelled by 8 cubic, periodic and stoichiometric cells of 180 atoms, with no surface and no hydrogen of their own. A learned potential cooled each from a melt, at 10 K/ps from 1,900 to 700 K, at no pressure. r²SCAN relaxed the cells to zero pressure, though a cube keeps a shear stress of about 1 GPa, and aged them: it put a vacancy (neutral, and +2) or a proton at each O, or a hydride beside each metal atom, relaxed, undid that and relaxed again, and kept any form that was over 0.04 eV lower with no O–O or metal–metal bond. A wider search can still find lower ones. A sputtered or ALD film isn't made so, and its structure may differ.", "known_errors": "At 30 sites of ten such defects in three compositions, r²SCAN's search was repeated with up to twice the starts and other random shakes. Of their 55 forms, 51 kept their energy within 0.05 eV. The other four differed by 0.3 to 0.5 eV (20 to 35% of r²SCAN's mean gap), two each way, so a search can miss a lower form. In cells four times as large, relaxed again in r²SCAN at the lower cutoff and with no new search, 55 formation energies moved by 0.13 eV, and 39 levels by 0.12 (root mean squares; both about 9% of that gap). Those of charged added O, of two holes and of two trapped electrons moved by up to 0.5. At the same structures, 16 r²SCAN levels differed in VASP by 0.04 eV, and 47 formation energies by 0.08 (root mean squares; 3 and 6% of that gap).", "lab_check": "No energy or level of this defect in an amorphous film was compared with a measurement, so those and their trends with composition are unchecked. In crystals, the enthalpies of making ZnF₂ and GaF₃ from their metals' oxides and F₂, with O₂ given off, were compared with measured ones, at 298 K and with r²SCAN's harmonic modes. HSE06's were 2.5% off (0.05 eV for each F; a root mean square), within our bar of 0.2 eV, r²SCAN's and DD-PBE0's 3%, and HISS's 6%. HSE06's gap of amorphous InGaZnO₄ is 21% under measured ones, and DD-PBE0's and HISS's are 8 to 9% over.", "cell": {"atoms": "In54 Ga18 O108", "side_Å": 13.35, "film's_density_g/cm³": 6.51}, "site": "cell 3, site 144, an O that was chosen at random, apart from its cell's others", "cell's_gap_eV": {"r²SCAN": 1.28, "HSE06": 2.26, "DD-PBE0": 3.0, "HISS": 3.2, "HSE06, relaxed": 2.31}, "calculated_static_permittivity_in_the_correction": 15.0, "charges": [{"charge": "−1", "starting_structures": "45", "it_is": "a fluoride ion", "its_anions": [{"atom": "F", "its_metals_(and_how_many_O_each_has)": "In at 2.13 Å (5 O), In at 2.22 Å (5 O), Ga at 2.33 Å (4 O)", "Bader_charge_e": -0.8}], "from_the_chosen_site_Å": 2.71, "film's_change": {"furthest_move": "O by 0.34 Å"}, "atoms_within_3.5_Å_xyz": "F 0.00 0.00 0.00; In -1.40 -1.52 0.48; In 1.64 1.48 -0.18; Ga -1.06 0.53 -2.01; O 0.74 1.09 -2.10; O -2.43 -0.28 -0.99; O 1.86 0.87 1.90; O -0.47 -2.40 -1.41; O 0.11 2.85 0.10; O -2.28 -0.08 1.83; O -0.06 -2.17 1.98; O 2.38 -1.94 0.08; Ga 1.25 -2.84 -1.06; In 0.86 -0.67 3.28", "its_own_atoms'_wavenumbers_cm⁻¹": [449, 221, 166], "formation_energy_eV": {"r²SCAN": -2.83, "HSE06": -2.74, "DD-PBE0": -3.09, "HISS": -3.45, "HSE06, relaxed": -2.77}, "of_which_the_images'_correction_in_r²SCAN_eV": 0.09, "to_add_for_a_free_energy_eV": {"against": "1 bar of F₂", "100 °C": 0.32, "250 °C": 0.44}}], "note_on_the_runs": "A run of rough relaxations has up to four, with the time of all and the steps of the longest.", "run_times": ["rough r²SCAN relaxations of a search, in our DFT code, 13 runs (180 to 181 atoms): 116 to 883 s each on 4 vCPUs (AMD EPYC, Intel Xeon).", "relaxations with a learned potential, and not DFT (181 atoms): 8 s on one shared H100.", "r²SCAN relaxation and single point, in our DFT code, 2 runs (180 to 181 atoms): 325 to 354 s each on 8 vCPUs (AMD EPYC, AMD EPYC 9755).", "single points in HSE06, DD-PBE0, HISS, with the search for lower states, in our DFT code (181 atoms): 57 s on one H100.", "HSE06 relaxation and single point, in our DFT code (181 atoms): 35 s on one H100.", "r²SCAN force constants by finite differences, in our DFT code, 2 runs (180 to 181 atoms): 335 to 426 s each on 8 vCPUs (AMD EPYC 9755, Intel Xeon).", "the molecule F₂ in each method, with its modes, in our DFT code (2 atoms): 210 s on 8 vCPUs (AMD EPYC 9755).", "rough r²SCAN relaxations of a search, in our DFT code (180 atoms): 38 s on 8 vCPUs (AMD EPYC).", "single points in HSE06, DD-PBE0, HISS, with the search for lower states, in our DFT code (180 atoms): 824 s on 16 vCPUs (AMD EPYC).", "HSE06 relaxation and single point, in our DFT code (180 atoms): 433 s on 16 vCPUs (AMD EPYC).", "single points in r²SCAN, HSE06, DD-PBE0, HISS, with the search for lower states, in our DFT code (180 atoms): 4,662 s on 32 vCPUs (Intel Xeon).", "single points in HSE06, with the search for lower states, in our DFT code (180 atoms): 46 s on one H100."]}